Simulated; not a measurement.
{"formula": "Mg3Zn3Ga", "space_group": "C2/m", "property": "plasma frequency and Fermi velocity", "method": {"name": "r²SCAN", "program": "The DFT code and BoltzTraP2 26.3.1", "known_error": "In our tests on 28 metals, its plasma frequencies missed the measured ones by 13% in the median and were mostly too high, most of all in the magnets Fe and FeSn, at 1.7 and 2.6 times the measured."}, "notes": ["BoltzTraP2 interpolated the bands from 15202 irreducible k-points. The sums over the Fermi surface are at 300 K, without spin–orbit coupling. The plasma frequency is Drude's, unscreened. All electrons are taken to have one mean free path λ, which isn't calculated. Correlations that make electrons heavier are left out."], "values": {"plasma_frequency_eV": 5.95, "rms_fermi_velocity_1e5_m_per_s": 8.83, "resistivity_times_mean_free_path_1e-16_ohm_m2": 13.9, "lowest_plasma_frequency_eV": 4.64, "highest_plasma_frequency_eV": 7.31, "resistivity_times_mean_free_path_along_best_axis_1e-16_ohm_m2": 10.4, "resistivity_times_mean_free_path_along_worst_axis_1e-16_ohm_m2": 19.8}, "structure": {"cell": {"a": 10.227, "b": 3.276, "c": 15.296, "beta": 105.43}, "sites": [["Mg", "4i", 0.0175, 0, 0.1366], ["Mg", "4i", 0.1309, 0, 0.4274], ["Mg", "4i", 0.2465, 0, 0.7154], ["Zn", "4i", 0.3646, 0, 0.985], ["Zn", "4i", 0.4036, 0, 0.4276], ["Zn", "4i", 0.4818, 0, 0.2816], ["Ga", "4i", 0.2876, 0, 0.1352]], "relaxed_in": "r²SCAN", "starting_structure": "a calculated one from the Alexandria database"}, "ground_state": {"method": "r²SCAN", "program": "dft", "energy_above_hull_meV_per_atom": 73, "magnetic_order": "none"}, "notes_on_the_results": {"notes": ["The plasma frequency is 7.31 eV along b, 5.59 at 4° from c and 4.64 at 4° from the normal to the bc plane, with a root mean square of 5.95. On their own k-mesh, these sums have 0.31 states per eV and atom at the Fermi level.", "The resistivity times λ is 10.4 × 10⁻¹⁶ Ω m² along b, 14.3 at 5° from c and 19.8 at 5° from the normal to the bc plane, with a harmonic mean of 13.9."]}, "run_times": {"this_property": ["r²SCAN single point with band energies, 19 runs (14 atoms, 216 k-points): from 16 s (bands at 320 k-points) to 3.0 min (bands at 2,171 k-points) on 16 vCPUs, summing to 20 min.", "BoltzTraP2, band interpolation and Boltzmann transport, 4 runs (14 atoms, 8 bands): from 13 s (112 irreducible k-points) to 23 s (1,817 irreducible k-points) on 4 vCPUs (Intel Xeon), summing to 69 s.", "BoltzTraP2, band interpolation and Boltzmann transport, 2 runs (14 atoms, 8 bands): 72 s (4,961 irreducible k-points) and 12 min (15,202 irreducible k-points) on 32 vCPUs (Intel Xeon).", "Together these used 12 vCPU-hours."]}}